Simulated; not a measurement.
{"formula": "Na2LiPaS4", "space_group": "P2/m", "property": "electric field gradients and quadrupole couplings", "method": {"name": "r²SCAN", "program": "dft", "known_error": "In our tests on 74 crystals, 83 quadrupole couplings of various elements lay typically 10% from the measured ones, and within 25% four times in five, though small ones can be far off."}, "notes": ["The gradients are for atoms at rest. Vzz is the tensor's principal value of largest size. A coupling is the size of eQVzz/h, for the isotope's tabulated quadrupole moment Q (Stone, IAEA, INDC(NDS)-0833, 2021). A site's number counts its element's sites in the structure's order. The gradients are calculated with harder PAW data than usual, which can change the gradients at elements other than Pa by about a tenth.", "Spin–orbit coupling is left out, which can move the gradients at and beside Pa. In our tests it moved some heavy elements' by next to nothing, and Bi's in Bi₂Se₃ by over half.", "The remaining notes are on the crystal's structure and ground state.", "Few compounds of Pa have been made, so a missing competing phase is likelier than usual.", "The gap in r²SCAN is typically 20 to 30% too narrow, by our tests.", "With spin–orbit coupling a gap in r²SCAN is usually too narrow, so it needn't be nearer the real one than the gap without."], "caution": "Some of these results are doubtful; see the notes after them.", "values": {"sites": {"Na1": {"Vzz_1e21_V_per_m2": -0.5, "asymmetry": 0.18, "isotope": "23Na", "quadrupole_coupling_size_MHz": 1.26, "highest_NQR_line_MHz": 0.635}, "Na2": {"Vzz_1e21_V_per_m2": -0.36, "asymmetry": 0.78, "isotope": "23Na", "quadrupole_coupling_size_MHz": 0.912, "highest_NQR_line_MHz": 0.5}, "Li": {"Vzz_1e21_V_per_m2": -0.026, "asymmetry": 0.77, "isotope": "7Li", "quadrupole_coupling_size_MHz": 0.025, "highest_NQR_line_MHz": 0.014}, "Pa": {"Vzz_1e21_V_per_m2": 24.1, "asymmetry": 0.92, "Vzz_axis": "at 88° to its shortest bond (to S)"}, "S1": {"Vzz_1e21_V_per_m2": -1.45, "asymmetry": 0.43, "isotope": "33S", "quadrupole_coupling_size_MHz": 2.43, "highest_NQR_line_MHz": 1.25}, "S2": {"Vzz_1e21_V_per_m2": -2.26, "asymmetry": 0.13, "isotope": "33S", "quadrupole_coupling_size_MHz": 3.79, "highest_NQR_line_MHz": 1.9}}}, "structure": {"cell": {"a": 6.57, "b": 4.038, "c": 6.88, "beta": 107.8}, "sites": [["Na", "1a", 0, 0, 0], ["Na", "1e", 0.5, 0.5, 0], ["Li", "1f", 0, 0.5, 0.5], ["Pa", "1g", 0.5, 0, 0.5], ["S", "2m", 0.2568, 0, 0.7258], ["S", "2n", 0.262, 0.5, 0.2789]], "relaxed_in": "r²SCAN", "starting_structure": "a calculated one from the Alexandria database"}, "ground_state": {"method": "r²SCAN", "program": "dft", "energy_above_hull_meV_per_atom": 23, "magnetic_order": "none"}, "notes_on_the_results": {"notes": ["Where the asymmetry is near 1, Vzz's sign and axis say little."]}, "run_times": {"this_property": ["r²SCAN single point with electric field gradients (8 atoms, 240 k-points, 800 eV cutoff): 48 s on 4 vCPUs (Intel Xeon)."]}}